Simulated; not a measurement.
{"formula": "Cu2HgSiTeS3", "space_group": "Cm", "property": "point defect", "of": {"defect": "Cu vacancy"}, "method": {"name": "r²SCAN supercell at one k-point, searched from several starting structures in PBEsol, corrected for its size, and set against HSE06's band edges", "program": "VASP 6.6.1, with our DFT code for the band edges and the permittivity, and pydefect 0.10.1 for the correction"}, "notes": ["Charges from +1 to −1 were calculated, in a supercell of 48 atoms whose images lie 10.3 Å apart. There, at one mean-value k-point, away from Γ, VASP relaxed six defect structures with PBEsol, and then, with r²SCAN, the best at each charge that the defect held. A relaxation stops, often at its first step in the second functional, once it is predicted to gain under 4 meV more in the first or 8 meV in the second, and that gain is counted. One that runs out of steps may have up to 50 meV left. The size correction (after Kumagai and Oba) uses a static permittivity of 12 to 21 by axis.", "The remaining notes are on the crystal's structure and ground state.", "r²SCAN puts Cu's and Ag's filled d levels too high, so such a compound's gap is typically 0.6 to 1.1 eV too narrow, and can close."], "caution": "Some of these results are doubtful; see the notes after them.", "values": {"host_band_gap_eV": 1.21, "stable_charges": [0, -1], "further_charges_may_be_stable": true, "transition_levels": [{"charges": "0/-1", "above_valence_band_eV": null, "below_conduction_band_eV": null}], "formation_energy_with_fermi_level_at_valence_band_top_eV": {"0": null, "-1": 0.89}, "formation_energy_with_fermi_level_in_mid_gap_eV": 0.29, "growth_for_these_energies": {"favours_the_defect": "most", "chemical_potentials_from_elements_at_0_K_eV": {"Cu": -0.03}, "in_equilibrium_with": ["the phases into which the crystal would decompose, in its place", "solid Cu₄Si from our own calculations", "solid SiS₂ from the Materials Project", "solid Cu₅Si₂S₇ (structure by analogy)"]}}, "structure": {"cell": {"a": 8.026, "b": 7.975, "c": 6.559, "beta": 125.86}, "sites": [["Cu", "4b", 0, 0.2242, 0], ["Hg", "2a", 0.4974, 0, 0.4831], ["Si", "2a", 0.9566, 0, 0.454], ["Te", "2a", 0.341, 0, 0.7563], ["S", "2a", 0.8876, 0, 0.7272], ["S", "4b", 0.348, 0.2834, 0.2122]], "relaxed_in": "r²SCAN", "starting_structure": "a calculated one from the Open Quantum Materials Database"}, "ground_state": {"method": "r²SCAN", "program": "our DFT code", "energy_above_hull_meV_per_atom": 91, "magnetic_order": "none"}, "notes_on_the_results": {"notes": ["Aligned by the mean electrostatic potential, HSE06's valence-band top lies 0.58 eV below r²SCAN's, and its conduction-band bottom 0.11 eV above r²SCAN's, whose gap is 0.52 eV with the supercell's settings. These values leave out spin–orbit coupling, which hardly changes the ground state's gap. Unless it is said below, a deep level stays put while those edges move, so its depth changes by that edge's shift.", "The level (0/−1) isn't settled: at a charge of 0, the search for a trapped hole found only one that has at most a quarter of its orbital on any one atom, and whose depth this method can't give. It isn't known whether the defect can turn positive.", "At a charge of −1, its 3 nearest S (at first 2.32 Å away) move about 0.05 Å outwards, and its nearest Te (at first 2.58 Å away) moves about 0.25 Å inwards.", "These energies put the crystal 91 meV per atom above its competing phases of other formulas, so it is taken as level with them, which narrows the chemical potentials' range or fixes them.", "These further numbers aren't settled. At a charge of 0 the search for a trapped hole found one that is bound by 0.08 eV, but only 17% of it lies on its leading atom. The distortion that traps the hole costs 0.18 eV, so that its light would peak at 0.95 eV.", "These numbers aren't settled, and are only for information. With the Fermi level at the valence-band top, the formation energy came out at 0.85 eV or less at a charge of 0. A bound isn't a run's energy, but that of the next charge with a weakly bound carrier added.", "With the Fermi level less than 0.32 eV below the conduction-band bottom its energy is below zero, so it would form until it had pushed the Fermi level back. No growth is in equilibrium with so unstable a crystal. Its own atoms' chemical potentials are on average 0.09 eV higher than those that are used, and one element's may be many times that, which would shift the formation energies, but not the levels."], "on_the_method": {"known_error": "This sort of defect wasn't checked systematically, but donors' levels deeper than 0.1 eV were 0.4 eV from measured ones on average, and anion vacancies' 0.6 eV; formation energies were 0.5 eV off for Schottky and Frenkel pairs, nearly all in halides, and a like calculation of neutral oxygen vacancies was 0.8 eV off."}}, "run_times": {"this_property": ["Our DFT code, r²SCAN single point (8 atoms, 60 k-points): 6 s on 4 vCPUs (AMD EPYC 9R45).", "Our DFT code, HSE06 single point with band energies (8 atoms, 80 k-points, bands at 2 k-points): 82 s on 16 vCPUs (Intel Xeon).", "Our DFT code, r²SCAN single point with band energies (8 atoms, 5×5×5 k-mesh, bands at 4 k-points): 12 s on 4 vCPUs (Intel Xeon).", "Our DFT code, r²SCAN DFPT Γ-point phonons, permittivity and Born charges with their ground state (8 atoms, 245 k-points, further k-points of its own for the field's response): 90 s on 16 vCPUs (AMD EPYC).", "pydefect, finite-size charge corrections, 8 runs: 2 to 3 s each on 4 vCPUs (AMD EPYC), summing to 18 s.", "Its runs, timed or not, include those on the perfect crystal, and any on an element, but not those behind its hull of competing phases."]}}